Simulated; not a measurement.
{"formula": "Pt6CuSn", "space_group": "P4/mmm", "property": "electric field gradients and quadrupole couplings", "method": {"name": "r²SCAN", "program": "dft", "known_error": "These runs use's own PAW data, which differ from the ground state's."}, "notes": ["The gradients are for atoms at rest. Vzz is the tensor's principal value of largest size. A coupling is the size of eQVzz/h, for the isotope's tabulated quadrupole moment Q (Stone, IAEA, INDC(NDS)-0833, 2021). A site's number counts its element's sites in the structure's order.", "Spin–orbit coupling is left out, which can move the gradients at and beside Pt and Sn. In our tests it moved some heavy elements' by next to nothing, and Bi's in Bi₂Se₃ by over half."], "caution": "Some of these results are doubtful; see the notes after them.", "values": {"sites": {"Pt1": {"Vzz_1e21_V_per_m2": -2.9, "asymmetry": 0.0, "Vzz_axis": "along c"}, "Pt2": {"Vzz_1e21_V_per_m2": -14.5, "asymmetry": 0.0, "Vzz_axis": "along c"}, "Pt3": {"Vzz_1e21_V_per_m2": -7.98, "asymmetry": 0.05, "Vzz_axis": "at right angles to c"}, "Cu": {"Vzz_1e21_V_per_m2": 0.39, "asymmetry": 0.0, "isotope": "63Cu", "quadrupole_coupling_size_MHz": 2.05, "highest_NQR_line_MHz": 1.03}, "Sn": {"Vzz_1e21_V_per_m2": 0.67, "asymmetry": 0.0}}}, "structure": {"cell": {"a": 3.952, "c": 7.872}, "sites": [["Pt", "1a", 0, 0, 0], ["Pt", "1b", 0, 0, 0.5], ["Pt", "4i", 0, 0.5, 0.2396], ["Cu", "1c", 0.5, 0.5, 0], ["Sn", "1d", 0.5, 0.5, 0.5]], "relaxed_in": "r²SCAN", "starting_structure": "a calculated one from the Alexandria database"}, "ground_state": {"method": "r²SCAN", "program": "dft", "energy_above_hull_meV_per_atom": 37, "magnetic_order": "none"}, "notes_on_the_results": {"notes": ["By Löwdin's projections in the DFT code, Pt1's d orbitals hold 8.96 electrons, and dxy + dx²−y² − (dxz + dyz)/2 − dz² is +0.11, with z along the axis of Vzz; Pt2's d orbitals hold 9.07 electrons, and dxy + dx²−y² − (dxz + dyz)/2 − dz² is +0.01, with z along the axis of Vzz; Pt3's d orbitals hold 9.01 electrons, and dxy + dx²−y² − (dxz + dyz)/2 − dz² is +0.08, with z along the axis of Vzz. These counts move charge from anions to cations, so they compare only between sites with like neighbours, and to about 0.03 electron. A positive imbalance makes Vzz more positive, but uneven p orbitals, which aren't counted, often outweigh it.", "The gradient at Pt1, Pt2 and Pt3 is what is left of large parts that cancel.", "At Cu and Sn, a coarser mesh of k-points may change the gradient by up to a quarter, or by 0.04 × 10²¹ V/m² where it is small.", "We haven't compared a gradient at Pt1, Pt2 and Pt3 with measurement, so the known error doesn't cover it."]}, "run_times": {"this_property": ["r²SCAN single point with electric field gradients (8 atoms, 3,150 k-points): 54 s on 4 vCPUs (Intel Xeon).", "r²SCAN single point with electric field gradients on a coarser k-mesh as a check (8 atoms, 1,536 k-points): 76 s on 4 vCPUs (Intel Xeon).", "r²SCAN single point (8 atoms, 810 k-points): 38 s on 4 vCPUs (Intel Xeon).", "Together these used 11 vCPU-minutes."]}}